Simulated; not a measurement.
{"step": "SiCl4* → SiCl3* + Cl*", "covered_by": "Me-amd*, 3 in the cell, or 1.9 a nm²", "abbreviations": {"Me-amd": "N,N'-dimethylacetamidinate, C4H9N2"}, "face": "NiSi(111)", "about": "Part of a network of reactions for the thermal atomic layer deposition of NiSi on itself. The slab was cut from the crystal at rev-vdW-DF2's lattice (a = 5.156, b = 3.364, c = 5.600 Å), and is 8.2 Å thick, with its lowest 57% of atoms held and Ni and Si outermost. In rev-vdW-DF2 it had the lowest surface energy, by only 1 to 3%, of 39 endings of 9 low-index faces that aren't polar, each in its smallest cell, at chemical potentials midway between those of the film's equilibria with its two neighbouring solids. In rev-vdW-DF2's tests of this slab with Cl, CO and an adatom, a finer k-mesh than the energies' moved an energy of adsorption by up to 0.01 eV (0.8%), a wider cell (where the site was the same) by 0.009 eV (0.7%), and more held layers by 0.03 eV (2.3%), where the percentages are of those energies' mean size.", "method": "Plane-wave PAW DFT in our DFT code. rev-vdW-DF2 made the structures and vibrations, from starts that learned potentials proposed, and r²SCAN+rVV10, optB88-vdW and RPBE are single points on those structures. optB88-vdW is close kin to rev-vdW-DF2, so their agreement shows little. RPBE has no dispersion, so it binds large fragments too weakly, to the slab and to each other. A star marks what is adsorbed. Energies are electronic, with no zero-point energy unless they say so. PET-MAD ran with D3 dispersion. The slab is Ni56Si64, with its lowest 68 atoms held, in a cell of 1.54 nm² by 27.5 Å, with a dipole correction. Its k-mesh is 2×2 shifted for structures and 3×3 shifted for energies, which are extrapolated from a Gaussian smearing of 0.2 eV. Each energy had a search for lower electronic states. rev-vdW-DF2's also tested for a magnet, and the other methods have spin only where it found one. In a bond or a structure the slab's atoms are marked (s) and the layer's (l), and z is from the slab's highest atom under the layer alone. Atoms count as bonded within 1.22 times the sum of their covalent radii plus 0.1 Å, and hollows of different stacking aren't told apart. Wavenumbers are with the slab held still, so by the reduced mass the stretch of a bond to one of its atoms is too low, by up to about half where that atom is much the lighter. The layer is held still too, so the stretch of a heavy atom's bond to one of its light atoms can be several times too low. The layer's copies are spectators, and whatever the equation names is added to them. Every structure has that same count, which stay whole on the slab but are arranged anew, and its energy is taken against the layer alone, as its own search arranged it, which needn't be the lowest way. What is added can squeeze the spectators into the rest of a small cell, which can cost more than on a wide face at this coverage. Only a metal atom that is added, bare or in a complex, may bond to spectators, and not if one of its ligands is their like. Any other bond to one counts as another species, and so as another step. Whether such a layer would form, or last at a process's temperature, isn't tested here. Each reactant and product is at its lowest found, in a cell of its own with the whole layer. But SiCl4* was sought by landing the free molecule, so a lower form may lie behind a barrier. A path may pass through such a form, and the values still count from the given one.", "the_layer_alone_in_rev-vdW-DF2": {"copies_by_their_bonds": {"C to 1 Si; N to 1 Si (×2)": 2, "N to 1 Si (×2)": 1}}, "search": "The learned potential PET-MAD began 18 scans and 40 guesses with the bonds half made, tried tops in 112 further arrangements of the spectators, and refined the lowest. DFT tried 3 of its lowest paths, and a lower one may exist. Moves between sites, of the spectators too, are taken to be faster than the step.", "known_errors": ["Against 15 barriers of small molecules on Ru, Rh, Ir and NiAl, derived from measurements (three are those of functionals that match molecular beams, one of them RPBE), the mean absolute error was 0.41 eV (46% of the mean size) in rev-vdW-DF2, 0.50 (55%) in r²SCAN+rVV10, 0.35 (39%) in optB88-vdW and 0.16 (18%) in RPBE. On average rev-vdW-DF2 put the 7 from the gas 0.56 eV (77%) too low, the 5 splittings on the surface 0.29 eV (31%) too low and the 3 recombinations 0.28 eV (22%) too high. In rev-vdW-DF2, 29 differences between them of over 0.2 eV (0.87 on average) were 58% off, and 86% had the right sign. So rev-vdW-DF2 missed our pass mark (0.2 eV and 25%, with differences under 50% off and 85% right in sign). RPBE met it. Trends between faces are barely tested. No measured case had a halogen, a precursor or a large ligand, or was on Mo or a silicide.", "That check is of clean faces. Among spectators only two values were checked, water's binding among O on Ru and CO's barrier to burning among O on Rh (with 0.44 of a layer, against the measured 0.5), and the mean absolute error was 0.18 eV (20% of the mean size) in rev-vdW-DF2, 0.33 (37%) in r²SCAN+rVV10, 0.18 (21%) in optB88-vdW and 0.27 (30%) in RPBE. These are too few for a pass.", "A lower arrangement may exist. A fragment that is no step's reactant has seldom had such a start.", "Of 161 random states and tops on covered faces, a search twice as long from another seed found one lower by over 0.1 eV for 29 (18%), by 1.12 eV at most, and only a higher one for 25. It found one for 1 of the 2 that had none.", "In 14 random cases with no spin in the narrower cells, VASP's r²SCAN+rVV10 gave the saddles' heights over their two ends within 0.008 eV of this program's on average (1.0% of their mean size), and 0.04 eV at worst."], "outcome": "The top is a saddle that was converged on DFT's forces, with a negative curvature along its mode. DFT relaxations from its two sides gave the structures before and after it. Those could stop at 0.05 eV/Å, so either may be a shelf and no true minimum. The saddle's mode hardly changes the reacting Cl–Si distance, so it's mainly another motion, such as a turn, a slide or an approach to the slab.", "top_above_the_reactants_eV": {"covered": {"rev-vdW-DF2": 0.61, "r²SCAN+rVV10": 0.77, "optB88-vdW": 0.59, "RPBE": 0.7, "range": "0.18 eV, 27% of their mean size (0.18 eV without RPBE)"}, "clean": {"rev-vdW-DF2": 0.52, "r²SCAN+rVV10": 0.6, "optB88-vdW": 0.55, "RPBE": 0.81}}, "top_above_the_free_molecule_eV": {"covered": {"rev-vdW-DF2": 0.08, "r²SCAN+rVV10": 0.21, "optB88-vdW": -0.13, "RPBE": 1.19, "range": "1.32 eV, 328% of their mean size (0.34 eV without RPBE)", "signs": "differ"}, "clean": {"rev-vdW-DF2": 0.11, "r²SCAN+rVV10": 0.17, "optB88-vdW": 0.03, "RPBE": 1.05}}, "rise_of_the_top_from_the_clean_face_eV": {"rev-vdW-DF2": -0.03, "r²SCAN+rVV10": 0.04, "optB88-vdW": -0.16, "RPBE": 0.14, "range": "0.30 eV, of values near zero (0.20 eV without RPBE)", "signs": "differ"}, "rates": {"about": "By transition-state theory, at kT/h over the highest in free energy of the top and the two sides, with no tunnelling, diffusion or count of equivalent paths. Where two fragments meet, a constant is per site, and is to be multiplied by both coverages. The adsorbate's atoms vibrate harmonically on a rigid slab, with imaginary modes and those under 50 cm⁻¹ raised to that, which understates the entropy of what is loosely bound. They leave out the layer's own vibrations and the entropy of its arrangements. The products apart have no energy here, so no rise to them is counted.", "°C": [200, 300, 400], "forward": {"rev-vdW-DF2_zero_point_change_to_the_top_eV": -0.03, "rev-vdW-DF2_prefactor_over_the_top_at_300_°C_per_s": "2.2e+12", "log10_rate_constant_per_s": {"rev-vdW-DF2": [6.1, 7.2, 8.0], "r²SCAN+rVV10": [4.3, 5.8, 6.8], "optB88-vdW": [6.3, 7.4, 8.2], "RPBE": [5.2, 6.5, 7.4], "range": [2.0, 1.6, 1.4], "range_without_RPBE": [2.0, 1.6, 1.4]}}, "from_the_gas": {"about": "Of an ideal gas that is trapped at every collision, and then either leaves or takes this step, on 15 sites a nm². It assumes a free way to where the path begins, which may be a ready hole in the layer, so the real chance may be orders of magnitude lower.", "collisions_per_site_and_s_at_10_Pa": [6200.0, 5600.0, 5200.0], "log10_chance_per_collision_if_the_way_in_is_free": {"rev-vdW-DF2": [-4.7, -4.3, -4.1], "r²SCAN+rVV10": [-6.1, -5.5, -5.1], "optB88-vdW": [-2.4, -2.5, -2.5], "RPBE": [-16.5, -14.1, -12.3], "range": [14.1, 11.6, 9.8], "range_without_RPBE": [3.7, 3.0, 2.6]}}}, "in_rev-vdW-DF2": {"apart": {"SiCl4*": "it lies clear of the slab", "Cl*": "Cl to 1 Si"}, "along_the_path": {"before": {"eV_against_the_top_on_the_structures_mesh": -0.38, "parting_Cl1–Si2_Å": 2.04, "bonded": "it lies clear of the slab"}, "top": {"eV_against_the_top_on_the_structures_mesh": 0.0, "parting_Cl1–Si2_Å": 2.08, "bonded": "no bond to the slab"}, "after": {"eV_against_the_top_on_the_structures_mesh": -1.57, "parting_Cl1–Si2_Å": 3.57, "bonded": "Cl to 1 Si; Si to 1 Si"}}, "at_the_top": {"bonds_to_the_slab_Å": "none, and the nearest contact is 3.09 Å", "own_bonds_Å": {"Cl1–Si2": 2.08, "Si2–Cl3": 2.09, "Si2–Cl4": 2.12, "Si2–Cl5": 2.08}, "bader_charge_e": -0.34, "bader_charges_e": {"Cl1": -0.73, "Si2": 2.6, "Cl3": -0.74, "Cl4": -0.74, "Cl5": -0.73}, "work_function_eV": {"the_layer_alone": 3.22, "with_it": 3.74}, "wavenumbers_cm-1": "95i 33 35 52 54 88 116 132 139 211 217 326 429 515 541", "to_the_nearest_spectators_Å": ["Cl1–H(l) 2.59", "Cl1–H(l) 2.72", "Cl3–H(l) 3.01"], "structure_Å": "Cl1 0.00 0.00 2.98; Si2 1.19 -1.70 3.17; Cl3 0.18 -3.48 2.77; Cl4 1.15 -1.81 5.29; Cl5 3.26 -1.79 2.96; H(l) -1.47 2.07 3.49; H(l) 2.36 0.84 1.92; H(l) -2.49 -4.12 4.00"}}, "notes": ["Some of the clean face's values are from a cell of another width.", "In RPBE the reactant lies above the free molecule at this structure, so barriers and rates from that state mean little there."], "run_times": ["a search for a fragment's layers with the learned potential PET-MAD (240 atoms): 5,788 s on 16 vCPUs (AMD EPYC).", "anneals by molecular dynamics, and relaxations with a learned potential, and not DFT (165 atoms): 123 s on one shared H100.", "relaxations with a learned potential, and not DFT (165 atoms): 2 s on one shared H100.", "rev-vdW-DF2 relaxation of a slab in our DFT code, 5 runs (165 atoms): 231 to 1,472 s each on 16 vCPUs (AMD EPYC, Intel Xeon).", "rev-vdW-DF2 single point on a slab in our DFT code, with a search for lower electronic states, 3 runs (165 to 170 atoms): 83 to 1,481 s each on 16 vCPUs (AMD EPYC, Intel Xeon).", "a search for a fragment's poses with the learned potential PET-MAD (125 atoms): 670 s on 16 vCPUs (AMD EPYC).", "a search for a step's saddles with the learned potential PET-MAD, 2 runs (125 to 170 atoms): 1,532 to 4,582 s each on 16 vCPUs (AMD EPYC, Intel Xeon).", "a search for a fragment's poses among spectators with the learned potential PET-MAD (170 atoms): 1,186 s on 16 vCPUs (Intel Xeon).", "rev-vdW-DF2 search for a saddle and its ends in our DFT code, with the learned potential PET-MAD choosing the steps (170 atoms): 2,173 s on 16 vCPUs (Intel Xeon).", "r²SCAN+rVV10 single point on a slab in our DFT code, with a search for lower electronic states, 2 runs (165 to 170 atoms): 330 to 395 s each on 16 vCPUs (AMD EPYC).", "optB88-vdW single point on a slab in our DFT code, with a search for lower electronic states, 2 runs (165 to 170 atoms): 120 to 149 s each on 16 vCPUs (AMD EPYC).", "RPBE single point on a slab in our DFT code, with a search for lower electronic states, 2 runs (165 to 170 atoms): 80 to 126 s each on 16 vCPUs (AMD EPYC).", "rev-vdW-DF2 force constants of an adsorbate by finite differences in our DFT code (170 atoms): 1,517 s on 16 vCPUs (AMD EPYC)."]}